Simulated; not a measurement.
{"formula": "Ni2AlP", "space_group": "P2_1/c", "property": "plasma frequency and Fermi velocity", "method": {"name": "r²SCAN", "program": "The DFT code and BoltzTraP2 26.3.1", "known_error": "In our tests on 28 metals, its plasma frequencies missed the measured ones by 13% in the median and were mostly too high, most of all in the magnets Fe and FeSn, at 1.7 and 2.6 times the measured."}, "notes": ["BoltzTraP2 interpolated the bands from 767 irreducible k-points. The sums over the Fermi surface are at 300 K, without spin–orbit coupling. The plasma frequency is Drude's, unscreened. All electrons are taken to have one mean free path λ, which isn't calculated. Correlations that make electrons heavier are left out."], "structure": {"cell": {"a": 6.917, "b": 5.452, "c": 5.176, "beta": 90.87}, "sites": [["Ni", "4e", 0.0923, 0.1966, 0.4945], ["Ni", "4e", 0.3438, 0.6811, 0.0109], ["Al", "4e", 0.3802, 0.1237, 0.1852], ["P", "4e", 0.1368, 0.5657, 0.3178]], "relaxed_in": "r²SCAN", "starting_structure": "a calculated one from the Alexandria database"}, "values": {"plasma_frequency_eV": 3.74, "rms_fermi_velocity_1e5_m_per_s": 4.81, "resistivity_times_mean_free_path_1e-16_ohm_m2": 17.4, "lowest_plasma_frequency_eV": 3.44, "highest_plasma_frequency_eV": 4.24, "resistivity_times_mean_free_path_along_best_axis_1e-16_ohm_m2": 13.6, "resistivity_times_mean_free_path_along_worst_axis_1e-16_ohm_m2": 20.5}, "ground_state": {"method": "r²SCAN", "program": "dft", "energy_above_hull_meV_per_atom": 48, "magnetic_order": "none"}, "notes_on_the_results": {"notes": ["The plasma frequency is 4.24 eV along c, 3.49 along b and 3.44 along a, with a root mean square of 3.74. On their own k-mesh, these sums have 0.28 states per eV and atom at the Fermi level.", "The resistivity times λ is 13.6 × 10⁻¹⁶ Ω m² along c, 20.1 along a and 20.5 along b, with a harmonic mean of 17.4."]}, "run_times": {"this_property": ["r²SCAN single point with band energies, 5 runs (16 atoms, 240 k-points): from 14 s (bands at 109 k-points) to 31 s (bands at 767 k-points) on 16 vCPUs (AMD EPYC), summing to 1.8 min.", "BoltzTraP2, band interpolation and Boltzmann transport, 3 runs (16 atoms): from 2 s (4 bands, 109 irreducible k-points) to 4 s (5 bands, 767 irreducible k-points) on 4 vCPUs (AMD EPYC), summing to 9 s.", "Together these used 30 vCPU-minutes."]}}